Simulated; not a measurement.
{"fragment": "AlH3(N(CH3)3)", "formula": "AlC3H12N", "covered_by": "(Cp)*, 5 in the cell, or 3.1 a nm²", "abbreviations": {"Cp": "cyclopentadienyl, C5H5"}, "face": "RuAl(100)", "about": "Part of a network of reactions for the thermal atomic layer deposition of RuAl on itself. The slab was cut from the crystal at rev-vdW-DF2's lattice (a = 2.993 Å), and is 8.8 Å thick, with its lowest 57% of atoms held and Al outermost. In rev-vdW-DF2 it had the lowest surface energy of 8 endings of 5 low-index faces that aren't polar, each in its smallest cell, at chemical potentials midway between those of the film's equilibria with its two neighbouring solids. In rev-vdW-DF2's tests of this slab with Cl, CO and an adatom, a finer k-mesh than the energies' moved an energy of adsorption by up to 0.02 eV (0.9%), a wider cell (where the site was the same) by 0.02 eV (0.9%), and more held layers by 0.02 eV (1.2%), where the percentages are of those energies' mean size.", "method": "Plane-wave PAW DFT in our DFT code. rev-vdW-DF2 made the structures and vibrations, from starts that learned potentials proposed, and r²SCAN+rVV10, optB88-vdW and RPBE are single points on those structures. optB88-vdW is close kin to rev-vdW-DF2, so their agreement shows little. RPBE has no dispersion, so it binds large fragments too weakly, to the slab and to each other. A star marks what is adsorbed. Energies are electronic, with no zero-point energy unless they say so. PET-MAD ran with D3 dispersion. The slab is Al72Ru54, with its lowest 72 atoms held, in a cell of 1.61 nm² by 30 Å, with a dipole correction. Its k-mesh is 2×2 shifted for structures and 3×3 for energies, which are extrapolated from a Gaussian smearing of 0.2 eV. Each energy had a search for lower electronic states. rev-vdW-DF2's also tested for a magnet, and the other methods have spin only where it found one. In a bond or a structure the slab's atoms are marked (s) and the layer's (l), and z is from the slab's highest atom under the layer alone. Atoms count as bonded within 1.22 times the sum of their covalent radii plus 0.1 Å, and hollows of different stacking aren't told apart. Wavenumbers are with the slab held still, so by the reduced mass the stretch of a bond to one of its atoms is too low, by up to about half where that atom is much the lighter. The layer is held still too, so the stretch of a heavy atom's bond to one of its light atoms can be several times too low. The layer's copies are spectators, and whatever the equation names is added to them. Every structure has that same count, which stay whole on the slab but are arranged anew, and its energy is taken against the layer alone, as its own search arranged it, which needn't be the lowest way. What is added can squeeze the spectators into the rest of a small cell, which can cost more than on a wide face at this coverage. Only a metal atom that is added, bare or in a complex, may bond to spectators, and not if one of its ligands is their like. Any other bond to one counts as another species, and so as another step. Whether such a layer would form, or last at a process's temperature, isn't tested here.", "the_layer_alone_in_rev-vdW-DF2": {"copies_by_their_bonds": {"C to 1 Al": 3, "C to 1 Al (×2)": 2}}, "known_errors": ["Against 9 binding energies of H, O and small molecules on Ru, Rh and Ir, derived from measurements, the mean absolute error was 0.33 eV (29% of the mean size) in rev-vdW-DF2, 0.49 (43%) in r²SCAN+rVV10, 0.33 (29%) in optB88-vdW and 0.29 (25%) in RPBE. In rev-vdW-DF2, all of them were too strong. RPBE's error is mostly that of NH₃ and two alkanes, which it binds too weakly or not at all. In rev-vdW-DF2, 7 differences between them of over 0.2 eV (0.61 on average) were 25% off, and 100% had the right sign. So rev-vdW-DF2 missed our pass mark (0.2 eV and 25%, with differences under 50% off and 85% right in sign). Trends between faces are barely tested. No measured case had a halogen, a precursor or a large ligand, or was on Mo or a compound.", "In all 26 whole reactions that were checked against tabulated enthalpies (of metal halides, carbonyls and RuO₄), all four methods put the way from the gaseous precursor to the film too far uphill, by a mean 1.6 to 1.9 eV a molecule (47% to 57% of the mean size). Their spread doesn't show this error, and how it's shared among the steps is unknown.", "That check is of clean faces. Among spectators only two values were checked, water's binding among O on Ru and CO's barrier to burning among O on Rh (with 0.44 of a layer, against the measured 0.5), and the mean absolute error was 0.18 eV (20% of the mean size) in rev-vdW-DF2, 0.33 (37%) in r²SCAN+rVV10, 0.18 (21%) in optB88-vdW and 0.27 (30%) in RPBE. These are too few for a pass.", "A lower arrangement may exist. A fragment that is no step's reactant has seldom had such a start.", "Of 161 random states and tops on covered faces, a search twice as long from another seed found one lower by over 0.1 eV for 29 (18%), by 1.12 eV at most, and only a higher one for 25. It found one for 1 of the 2 that had none.", "In 14 random cases with no spin in the narrower cells, VASP's r²SCAN+rVV10 gave the saddles' heights over their two ends within 0.008 eV of this program's on average (1.0% of their mean size), and 0.04 eV at worst."], "search": "The learned potential PET-MAD relaxed 56 starts, and then 32 changes to the lowest. The starts brought the free molecule down onto the layer or into a hole in it, or took its poses from the clean face, so a lower form may lie behind a barrier. One more lay on top of the layer, with its bonds held until DFT took over. Some were set aside, as a spectator rose out of contact with the slab (2 starts). Another learned potential relaxed the lowest again. DFT relaxed 5 of the proposed structures.", "reaction": "AlH3(N(CH3)3)(g) → AlH3(N(CH3)3)*", "its_energy_eV": {"covered": {"rev-vdW-DF2": -1.2, "r²SCAN+rVV10": -1.38, "optB88-vdW": -1.29, "RPBE": 0.22, "range": "1.60 eV, 156% of their mean size (0.18 eV without RPBE)", "signs": "differ, but only by RPBE's"}, "clean": {"rev-vdW-DF2": -2.11, "r²SCAN+rVV10": -2.33, "optB88-vdW": -2.07, "RPBE": -1.28}}, "rise_from_the_clean_face_eV": {"rev-vdW-DF2": 0.9, "r²SCAN+rVV10": 0.95, "optB88-vdW": 0.79, "RPBE": 1.5, "range": "0.71 eV, 69% of their mean size (0.16 eV without RPBE)", "signs": "agree"}, "entrance": "PET-MAD pressed the molecule through the layer onto the slab and lifted it off in several ways, and DFT relaxed only the highest point of the lowest one or two, with the height of its centre held and springs that keep its bonds from stretching far, which can raise it. A point whose layer then moved by over 0.8 Å is passed over, so the easiest way in may be lower. It lay 5.5 Å from the slab, and at -0.19 eV against the free molecule in rev-vdW-DF2. So no clear barrier over the gas was seen, but the potential may hide one further in. The layer moved by up to 0.8 Å in that relaxation, so a point further in may lie higher.", "in_rev-vdW-DF2": {"bonded": "Al to 4 Al and 1 Ru; H to 1 Al (×3)", "bonded_on_the_clean_face": "Al to 4 Al and 1 Ru; H to 1 Al (×3)", "bonds_to_the_slab_Å": {"Al1–Al(s)": [2.73, 2.74, 2.75, 2.78], "Al1–Ru(s)": [2.96], "H15–Al(s)": [1.75], "H16–Al(s)": [1.78], "H17–Al(s)": [1.79]}, "own_bonds_Å": {"Al1–N6": 2.15, "C2–N6": 1.49, "N6–C7": 1.49, "N6–C11": 1.49, "Al1–H15": 1.79, "Al1–H16": 1.8, "Al1–H17": 1.69}, "bader_charge_e": -0.75, "bader_charges_e": {"Al1": 1.73, "C2": 0.28, "N6": -1.11, "C7": 0.28, "C11": 0.28}, "work_function_eV": {"the_layer_alone": 4.07, "with_it": 3.49}, "wavenumbers_cm-1": "71 91 98 125 165 185 248 262 288 290 313 325 421 424 490 574 665 743 799 976 978 1034 1076 1080 1131 1158 1206 1219 1224 1231 1272 1361 1389 1391 1425 1429 1433 1437 1452 1455 1464 1508 2928 2930 2934 3012 3013 3019 3049 3063 3071", "to_the_nearest_spectators_Å": ["H16–H(l) 1.99", "H15–H(l) 2.10", "H5–H(l) 2.16"], "structure_Å": "Al1 0.00 0.00 1.46; C2 0.86 -0.79 4.20; H3 1.86 -0.71 3.77; H4 0.92 -0.63 5.29; H5 0.45 -1.78 4.01; N6 -0.03 0.24 3.60; C7 0.47 1.58 4.02; H8 1.50 1.71 3.68; H9 -0.17 2.36 3.58; H10 0.43 1.66 5.12; C11 -1.41 0.06 4.12; H12 -1.39 0.09 5.23; H13 -2.05 0.87 3.75; H14 -1.80 -0.91 3.79; H15 -1.79 -0.05 1.49; H16 1.79 -0.04 1.52; H17 -0.01 -1.69 1.52; Ru(s) 0.02 -0.01 -1.49; Al(s) 0.03 2.14 -0.31; Al(s) 2.18 0.01 -0.21; Al(s) -2.15 0.02 -0.22; Al(s) 0.01 -2.17 -0.20; H(l) 3.11 1.42 1.85; H(l) -3.37 1.29 1.86; H(l) 1.53 -3.12 2.70"}, "notes": ["Some of the clean face's values are from a cell of another width."], "run_times": ["a search for a fragment's layers with the learned potential PET-MAD (226 atoms): 6,252 s on 16 vCPUs (AMD EPYC).", "anneals by molecular dynamics, and relaxations with a learned potential, and not DFT (176 atoms): 105 s on one shared H100.", "relaxations with a learned potential, and not DFT, 2 runs (176 to 193 atoms): 2 to 4 s each on one shared H100.", "rev-vdW-DF2 relaxation of a slab in our DFT code, 9 runs (176 to 193 atoms): 418 to 1,259 s each on 16 vCPUs (AMD EPYC, Intel Xeon).", "rev-vdW-DF2 single point on a slab in our DFT code, with a search for lower electronic states, 5 runs (176 to 193 atoms): 67 to 1,594 s each on 16 vCPUs (AMD EPYC, Intel Xeon).", "a search for a fragment's poses with the learned potential PET-MAD (143 atoms): 1,242 s on 16 vCPUs (AMD EPYC).", "a search for a fragment's poses among spectators with the learned potential PET-MAD (193 atoms): 3,947 s on 16 vCPUs (AMD EPYC).", "r²SCAN+rVV10 single point on a slab in our DFT code, with a search for lower electronic states, 4 runs (176 to 193 atoms): 350 to 481 s each on 16 vCPUs (AMD EPYC, Intel Xeon).", "optB88-vdW single point on a slab in our DFT code, with a search for lower electronic states, 4 runs (176 to 193 atoms): 111 to 189 s each on 16 vCPUs (AMD EPYC, Intel Xeon).", "RPBE single point on a slab in our DFT code, with a search for lower electronic states, 4 runs (176 to 193 atoms): 91 to 182 s each on 16 vCPUs (AMD EPYC, Intel Xeon).", "rev-vdW-DF2 force constants of an adsorbate by finite differences in our DFT code, 3 runs (193 atoms): 1,219 to 3,148 s each on 16 vCPUs (AMD EPYC, Intel Xeon).", "rev-vdW-DF2 relaxation with a molecule's height held in our DFT code, with the learned potential PET-MAD choosing the steps, 2 runs (193 atoms): 416 to 988 s each on 16 vCPUs (Intel Xeon).", "a run of our DFT code that needed more memory, 2 runs (176 to 193 atoms): 290 to 679 s each on 16 vCPUs (AMD EPYC, Intel Xeon).", "rev-vdW-DF2 single point on a slab in our DFT code, with a search for lower electronic states, 2 runs (176 to 193 atoms): 212 to 282 s each on 32 vCPUs (AMD EPYC)."]}